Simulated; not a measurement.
{"series": "On amorphous AlF₃, one Al atom takes one HCOO after another", "what_changes": "their number", "about": "These values are gathered from the members' own records, and the series may have further members that aren't given here. A pair of members is compared in the methods that have both. The methods disagree on it if two put it in opposite orders, each by more than any stated margin, and it's otherwise too close to tell if one is within that margin. Signs are counted likewise. A percentage is null where the mean size is within the margin. Agreement between methods doesn't show that they're right.", "quantities": [{"quantity": "the energy to take up the last ligand from its acid, in eV", "methods_and_checks": ["A model of a step in thermal atomic layer etching. Materials and reagents are varied systematically, so this pair needn't be a known or workable etch. Each value is the energy of its equation's right side less the left, so a large positive one is a very unfavourable step. What isn't in square brackets is a gas. Each gas is the one written molecule, though some would condense or form dimers, as those of Al and Ga do strongly. Plane-wave PAW DFT, with no zero-point terms. Learned potentials proposed the structures, r²SCAN+rVV10 converged them, and any other method is a single point on those. RPBE has no dispersion term, so can put a state that dispersion binds, as it does a large adsorbed molecule, far too high. This sort missed our check against the temperatures at which chlorosilanes and TiCl₄ begin to etch fluoride powders, which tests only an order. Over 17 cases, the energy of an atom's whole removal from one flat face in r²SCAN+rVV10 put 28 of 38 like pairs (74%) in the measured order, where the mark was 75% and chance gives 50%. Those cases rest on seven slabs, and no other ligand or sort of surface was tested. With two or more ligands on the atom, one search alone can miss a far lower form. "], "members": [{"member": "1", "note": "[surface] + HCOOH → [Al with 1 HCOO] + HF. Its own record lists a doubt.", "r²SCAN+rVV10": -0.4, "HSE06-D3(BJ)": -0.47, "rev-vdW-DF2": -0.37, "RPBE": -0.13, "ωB97M-V": -0.43}, {"member": "2", "note": "[Al with 1 HCOO] + HCOOH → [Al with 2 HCOO] + HF. With 2 HCOO, 1 of the surface's own F has gone to a new site, and that state's energy includes this, on which the methods can differ much. Its own record lists a doubt.", "r²SCAN+rVV10": -0.62, "HSE06-D3(BJ)": -0.53, "rev-vdW-DF2": -0.45, "RPBE": 0.1, "ωB97M-V": -0.63}, {"member": "3", "note": "[Al with 2 HCOO] + HCOOH → [Al with 3 HCOO] + HF. With 2 HCOO, 1 of the surface's own F has gone to a new site, and that state's energy includes this, on which the methods can differ much. With 3 HCOO, 1 of the surface's own F has gone to a new site, and that state's energy includes this, on which the methods can differ much. Its own record lists a doubt.", "r²SCAN+rVV10": 0.58, "HSE06-D3(BJ)": 0.54, "rev-vdW-DF2": 0.59, "RPBE": 1.0, "ωB97M-V": 0.52}], "agreement": {"margin": 0.03, "all methods but RPBE": {"on_each_member's_sign": {"agree": 3, "disagree": 0}, "on_each_pair's_order": {"agree": 3, "disagree": 0}}, "all methods": {"on_each_member's_sign": {"agree": 2, "disagree": 1}, "on_each_pair's_order": {"agree": 2, "disagree": 1}}, "HSE06-D3(BJ) against r²SCAN+rVV10": {"on_each_member's_sign": {"agree": 3, "disagree": 0}, "on_each_pair's_order": {"agree": 3, "disagree": 0}, "mean_difference": -0.00667, "mean_absolute_difference_as_percent_of_the_mean_size": 12.5, "mean_absolute_difference_in_changes_between_members_as_percent_of_their_mean_size": 13.3}, "rev-vdW-DF2 against r²SCAN+rVV10": {"on_each_member's_sign": {"agree": 3, "disagree": 0}, "on_each_pair's_order": {"agree": 3, "disagree": 0}, "mean_difference": 0.07, "mean_absolute_difference_as_percent_of_the_mean_size": 13.1, "mean_absolute_difference_in_changes_between_members_as_percent_of_their_mean_size": 13.3}, "ωB97M-V against r²SCAN+rVV10": {"on_each_member's_sign": {"agree": 3, "disagree": 0}, "on_each_pair's_order": {"agree": 3, "disagree": 0}, "mean_difference": -0.0333, "mean_absolute_difference_as_percent_of_the_mean_size": 6.2, "mean_absolute_difference_in_changes_between_members_as_percent_of_their_mean_size": 4.2}, "RPBE against r²SCAN+rVV10": {"on_each_member's_sign": {"agree": 2, "disagree": 1}, "on_each_pair's_order": {"agree": 2, "disagree": 1}, "mean_difference": 0.47, "mean_absolute_difference_as_percent_of_the_mean_size": 88.1, "mean_absolute_difference_in_changes_between_members_as_percent_of_their_mean_size": 37.5}}}, {"quantity": "the energy for the atom to leave with its ligands, in eV", "methods_and_checks": ["A model of a step in thermal atomic layer etching. Materials and reagents are varied systematically, so this pair needn't be a known or workable etch. Each value is the energy of its equation's right side less the left, so a large positive one is a very unfavourable step. What isn't in square brackets is a gas. Each gas is the one written molecule, though some would condense or form dimers, as those of Al and Ga do strongly. Plane-wave PAW DFT, with no zero-point terms. Learned potentials proposed the structures, r²SCAN+rVV10 converged them, and any other method is a single point on those. RPBE has no dispersion term, so can put a state that dispersion binds, as it does a large adsorbed molecule, far too high. This sort missed our check against the temperatures at which chlorosilanes and TiCl₄ begin to etch fluoride powders, which tests only an order. Over 17 cases, the energy of an atom's whole removal from one flat face in r²SCAN+rVV10 put 28 of 38 like pairs (74%) in the measured order, where the mark was 75% and chance gives 50%. Those cases rest on seven slabs, and no other ligand or sort of surface was tested. With two or more ligands on the atom, one search alone can miss a far lower form. "], "members": [{"member": "1", "note": "[Al with 1 HCOO] → [vacancy] + AlF₂(HCOO). Its own record lists a doubt.", "r²SCAN+rVV10": 4.43, "HSE06-D3(BJ)": 4.05, "rev-vdW-DF2": 3.8, "RPBE": 2.39, "ωB97M-V": 4.29}, {"member": "2", "note": "[Al with 2 HCOO] → [vacancy] + AlF(HCOO)₂. With 2 HCOO, 1 of the surface's own F has gone to a new site, and that state's energy includes this, on which the methods can differ much. Its own record lists a doubt.", "r²SCAN+rVV10": 5.17, "HSE06-D3(BJ)": 4.71, "rev-vdW-DF2": 4.43, "RPBE": 2.57, "ωB97M-V": 5.04}, {"member": "3", "note": "[Al with 3 HCOO] → [vacancy] + Al(HCOO)₃. With 3 HCOO, 1 of the surface's own F has gone to a new site, and that state's energy includes this, on which the methods can differ much. Its own record lists a doubt.", "r²SCAN+rVV10": 4.61, "HSE06-D3(BJ)": 4.23, "rev-vdW-DF2": 3.94, "RPBE": 1.84, "ωB97M-V": 4.55}], "agreement": {"margin": 0.03, "all methods but RPBE": {"on_each_member's_sign": {"agree": 3, "disagree": 0}, "on_each_pair's_order": {"agree": 3, "disagree": 0}}, "all methods": {"on_each_member's_sign": {"agree": 3, "disagree": 0}, "on_each_pair's_order": {"agree": 2, "disagree": 1}}, "HSE06-D3(BJ) against r²SCAN+rVV10": {"on_each_member's_sign": {"agree": 3, "disagree": 0}, "on_each_pair's_order": {"agree": 3, "disagree": 0}, "mean_difference": -0.407, "mean_absolute_difference_as_percent_of_the_mean_size": 8.6, "mean_absolute_difference_in_changes_between_members_as_percent_of_their_mean_size": 10.8}, "rev-vdW-DF2 against r²SCAN+rVV10": {"on_each_member's_sign": {"agree": 3, "disagree": 0}, "on_each_pair's_order": {"agree": 3, "disagree": 0}, "mean_difference": -0.68, "mean_absolute_difference_as_percent_of_the_mean_size": 14.4, "mean_absolute_difference_in_changes_between_members_as_percent_of_their_mean_size": 14.9}, "ωB97M-V against r²SCAN+rVV10": {"on_each_member's_sign": {"agree": 3, "disagree": 0}, "on_each_pair's_order": {"agree": 3, "disagree": 0}, "mean_difference": -0.11, "mean_absolute_difference_as_percent_of_the_mean_size": 2.3, "mean_absolute_difference_in_changes_between_members_as_percent_of_their_mean_size": 10.8}, "RPBE against r²SCAN+rVV10": {"on_each_member's_sign": {"agree": 3, "disagree": 0}, "on_each_pair's_order": {"agree": 2, "disagree": 1}, "mean_difference": -2.47, "mean_absolute_difference_as_percent_of_the_mean_size": 52.1, "mean_absolute_difference_in_changes_between_members_as_percent_of_their_mean_size": 98.6}}}, {"quantity": "the energy of the whole removal from this site, in eV", "methods_and_checks": ["A model of a step in thermal atomic layer etching. Materials and reagents are varied systematically, so this pair needn't be a known or workable etch. Each value is the energy of its equation's right side less the left, so a large positive one is a very unfavourable step. What isn't in square brackets is a gas. Each gas is the one written molecule, though some would condense or form dimers, as those of Al and Ga do strongly. Plane-wave PAW DFT, with no zero-point terms. Learned potentials proposed the structures, r²SCAN+rVV10 converged them, and any other method is a single point on those. RPBE has no dispersion term, so can put a state that dispersion binds, as it does a large adsorbed molecule, far too high. This sort missed our check against the temperatures at which chlorosilanes and TiCl₄ begin to etch fluoride powders, which tests only an order. Over 17 cases, the energy of an atom's whole removal from one flat face in r²SCAN+rVV10 put 28 of 38 like pairs (74%) in the measured order, where the mark was 75% and chance gives 50%. Those cases rest on seven slabs, and no other ligand or sort of surface was tested. With two or more ligands on the atom, one search alone can miss a far lower form. "], "members": [{"member": "1", "note": "[surface] + HCOOH → [vacancy] + AlF₂(HCOO) + HF. Its own record lists a doubt.", "r²SCAN+rVV10": 4.04, "HSE06-D3(BJ)": 3.59, "rev-vdW-DF2": 3.43, "RPBE": 2.26, "ωB97M-V": 3.86}, {"member": "2", "note": "[surface] + 2 HCOOH → [vacancy] + AlF(HCOO)₂ + 2 HF. Its own record lists a doubt.", "r²SCAN+rVV10": 4.15, "HSE06-D3(BJ)": 3.71, "rev-vdW-DF2": 3.61, "RPBE": 2.54, "ωB97M-V": 3.98}, {"member": "3", "note": "[surface] + 3 HCOOH → [vacancy] + Al(HCOO)₃ + 3 HF. Its own record lists a doubt.", "r²SCAN+rVV10": 4.18, "HSE06-D3(BJ)": 3.77, "rev-vdW-DF2": 3.7, "RPBE": 2.81, "ωB97M-V": 4.01}], "agreement": {"margin": 0.03, "all methods but RPBE": {"on_each_member's_sign": {"agree": 3, "disagree": 0}, "on_each_pair's_order": {"agree": 2, "disagree": 0, "too_close_to_tell": 1}}, "all methods": {"on_each_member's_sign": {"agree": 3, "disagree": 0}, "on_each_pair's_order": {"agree": 2, "disagree": 0, "too_close_to_tell": 1}}, "HSE06-D3(BJ) against r²SCAN+rVV10": {"on_each_member's_sign": {"agree": 3, "disagree": 0}, "on_each_pair's_order": {"agree": 2, "disagree": 0, "too_close_to_tell": 1}, "mean_difference": -0.433, "mean_absolute_difference_as_percent_of_the_mean_size": 10.5, "mean_absolute_difference_in_changes_between_members_as_percent_of_their_mean_size": 28.6}, "rev-vdW-DF2 against r²SCAN+rVV10": {"on_each_member's_sign": {"agree": 3, "disagree": 0}, "on_each_pair's_order": {"agree": 2, "disagree": 0, "too_close_to_tell": 1}, "mean_difference": -0.543, "mean_absolute_difference_as_percent_of_the_mean_size": 13.2, "mean_absolute_difference_in_changes_between_members_as_percent_of_their_mean_size": 92.9}, "ωB97M-V against r²SCAN+rVV10": {"on_each_member's_sign": {"agree": 3, "disagree": 0}, "on_each_pair's_order": {"agree": 2, "disagree": 0, "too_close_to_tell": 1}, "mean_difference": -0.173, "mean_absolute_difference_as_percent_of_the_mean_size": 4.2, "mean_absolute_difference_in_changes_between_members_as_percent_of_their_mean_size": 7.1}, "RPBE against r²SCAN+rVV10": {"on_each_member's_sign": {"agree": 3, "disagree": 0}, "on_each_pair's_order": {"agree": 2, "disagree": 0, "too_close_to_tell": 1}, "mean_difference": -1.59, "mean_absolute_difference_as_percent_of_the_mean_size": 38.5, "mean_absolute_difference_in_changes_between_members_as_percent_of_their_mean_size": 292.9}}}]}